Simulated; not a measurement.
{"formula": "CuFeSe2", "space_group": "P-42m", "property": "piezoelectric response", "method": {"name": "r²SCAN, from the Berry phases and stresses of strained cells, the Born charges and the vibrations at Γ, at 0 K, with those charges from Berry phases, and with the electronic permittivity in PBEsol+U (U = 3.5 eV on Fe), in its magnetic order", "program": "dft", "known_error": "In our tests of r²SCAN on three crystals like wurtzite, d₃₃ was 2 to 20% from the measured one, and a soft crystal's coefficients, or those whose electrons' and atoms' parts largely cancel, can be much further off; none of those tests was on a magnet."}, "notes": ["The coefficients are the independent ones of one domain, in Voigt's notation, with x along a and y in the plane of a and b. e is for a held strain, and d for a free crystal.", "The remaining notes are on the crystal's structure and ground state.", "A real form can lie above another if it is made at high pressure or temperature. DFT can also misrank two forms, as r²SCAN puts rutile above anatase, and hcp Co above bcc.", "r²SCAN's large moments can open a gap in a chalcogenide or pnictide of Fe, Co or Ni that is really a metal, as FeSe is, though a real gap may also be over twice as wide.", "r²SCAN can choose the wrong magnetic order, or give one to a crystal that really has none."], "caution": "Some of these results are doubtful; see the notes after them.", "values": {"largest_longitudinal_e_C_per_m2": 0.15, "largest_longitudinal_d_pC_per_N": 3.1, "largest_shear_d_pC_per_N": 9.7, "size_of_hydrostatic_d_pC_per_N": 0.0, "largest_longitudinal_g_mV_m_per_N": 18.7, "largest_thickness_coupling_k2_percent": 0.2, "largest_shear_thickness_coupling_k2_percent": 0.6, "largest_clamped_film_e31f_C_per_m2": 0.24, "largest_harvesting_figure_GPa": 0.4, "e_C_per_m2": {"e14": 0.07, "e36": 0.24}, "d_pC_per_N": {"d14": 3.3, "d36": 9.7}, "elastic_constants_GPa": {"C11": 72.1, "C12": 28.7, "C13": 27.1, "C33": 55.3, "C44": 21.4, "C66": 24.8}}, "structure": {"cell": {"a": 5.53, "c": 5.45}, "sites": [["Cu", "1a", 0, 0, 0], ["Cu", "1c", 0, 0, 0.5], ["Fe", "2e", 0.5, 0, 0], ["Se", "4n", 0.2599, 0.2599, 0.2549]], "relaxed_in": "r²SCAN", "starting_structure": "a measured one from the Crystallography Open Database"}, "ground_state": {"method": "r²SCAN", "program": "dft", "energy_above_hull_meV_per_atom": 25, "magnetic_order": "antiferromagnetic"}, "notes_on_the_results": {"notes": ["Perturbation theory here doesn't take r²SCAN with spin, so the electronic permittivity, on which k² and g rest in part, is PBEsol+U's. HSE06 gave no electronic permittivity. The response to a field didn't converge with the k-points of our usual mesh, and no finer one was run. So PBEsol stood in for HSE06, with a U of 3.5 eV on Fe. In our tests PBEsol+U's value was 8 to 34% above HSE06's in seven magnets, and 81% in one with a narrow gap, so it doesn't compare well with another crystal's in HSE06.", "The longitudinal e is largest in size along (x, y, z) = (0.58, 0.58, 0.58), at +0.15 C/m². Of that, +0.74 comes from the electrons with the atoms held, and −0.59 from the atoms' shifts, to which the vibration at 248 cm⁻¹ (60% Fe and 39% Se, by kinetic energy) gives −0.42.", "A plate's most nearly longitudinal thickness vibration has a coupling k² of up to 0.2%, with the plate's normal along (x, y, z) = (0.55, 0.55, 0.64). Along it, the static permittivity with the cell held is 18.5, and the stiffness against stretching is 69 GPa. A shear thickness vibration's k² is up to 0.6%, with the normal along (x, y, z) = (0.68, 0.00, 0.74). Its motion is along (x, y, z) = (0.00, 1.00, 0.00), with an e of 0.15 C/m² in size and a stiffness at zero field of 23.0 GPa. The static permittivity along that normal is 18.0.", "In a film that its substrate holds in the plane, the transverse coefficient e₃₁,f, which is the charge on its faces for a stretch in the plane, is up to 0.24 C/m² in size, with the film's normal along c. With that normal, e₃₁,f is −0.24 C/m² for a stretch along (x, y, z) = (0.71, −0.71, 0.00), against +0.24 for one across that. Of the −0.24, −0.42 comes from the electrons with the atoms held, and +0.18 from the atoms' shifts, to which the vibration at 256 cm⁻¹ (64% Fe and 31% Se, by kinetic energy) gives +0.21. The harvesting figure e₃₁,f²/ε is up to 0.4 GPa, with the normal along c, where the film's relative permittivity is 16.3.", "In size, the largest longitudinal d is 3.1 pC/N, along (x, y, z) = (0.58, 0.58, 0.58). The largest voltage coefficient g of a plate with electrodes on its faces, which is d over the free crystal's permittivity, both along its normal, is 18.7 mV m/N, along (x, y, z) = (0.56, 0.56, 0.60). The largest shear coefficient of any cut is 9.7 pC/N in size, with the field along c, and the shear in the plane normal to the field. The crystal isn't polar, so an equal pressure on all sides gives no polarisation.", "The electrons' and the atoms' parts largely cancel, so e and the figures that follow from it are rough.", "For comparison, the crystal was relaxed again and calculated wholly in PBEsol, with a U of 3.5 eV on Fe. Its volume there is 2.8% smaller. That gives a largest longitudinal e of 0.29 C/m² and d of 8.2 pC/N. That relaxation, and any run in PBEsol with phonons or Berry phases, count in this record's times, but not in its values.", "The remaining notes are on the crystal's structure and ground state.", "The crystal's relaxation began in space group P-42c with 16 atoms in the primitive cell, and ended within 0.03 Å of the higher symmetry of space group P-42m.", "The crystal lies 25 meV per atom above another structure of this formula, one from our own calculations in space group P-42m too but with its atoms arranged differently."]}, "run_times": {"this_property": ["r²SCAN finite-difference Γ-point phonons with their ground state (16 atoms, 128 k-points, spin-polarised): 32 min on 16 vCPUs (AMD EPYC).", "r²SCAN single point with Berry-phase polarisation, 19 runs (16 atoms, spin-polarised): from 2.3 min to 11 min (both of those: 196 k-points) on 16 vCPUs (AMD EPYC), summing to 2.0 h.", "HSE06 single point (16 atoms, 32 k-points, spin-polarised): 91 s on 16 vCPUs (AMD EPYC).", "HSE06 DFPT permittivity and Born charges with their ground state (16 atoms, 32 k-points, spin-polarised): 50 min on 32 vCPUs (AMD EPYC).", "PBEsol+U single point, 9 runs (16 atoms, spin-polarised): from 14 s (16 k-points, light settings) to 93 s (128 k-points) on 4 vCPUs (AMD EPYC), summing to 5.2 min.", "PBEsol+U search for the lowest filling of the orbitals, 2 runs (16 atoms, 8 k-points, spin-polarised, light settings): 14 to 20 s each on 4 vCPUs (AMD EPYC).", "PBEsol+U single point with band energies, 3 runs (16 atoms, 128 k-points, spin-polarised): from 27 s (bands at 9 k-points) to 71 s (bands at 98 k-points) on 16 vCPUs (AMD EPYC), summing to 2.4 min.", "PBEsol+U single point with band energies (16 atoms, 128 k-points, bands at 14 k-points, spin-polarised): 75 s on 4 vCPUs (AMD EPYC).", "PBEsol+U DFPT permittivity and Born charges with their ground state (16 atoms, 128 k-points, 400-point k-mesh for the field's response in a reduced basis, spin-polarised): 16 min on 32 vCPUs (Intel Xeon).", "PBEsol+U relaxation (16 atoms, 64 k-points, spin-polarised, 7 steps): 40 s on 16 vCPUs (AMD EPYC).", "PBEsol+U DFPT Γ-point phonons, permittivity and Born charges with their ground state (16 atoms, 128 k-points, 400-point k-mesh for the field's response in a reduced basis, spin-polarised): 30 min on 32 vCPUs (Intel Xeon).", "PBEsol+U single point with Berry-phase polarisation, 5 runs (16 atoms, 320 k-points, spin-polarised): 3.3 to 5.3 min each on 32 vCPUs (AMD EPYC), summing to 23 min.", "Together these used 106 vCPU-hours."]}}